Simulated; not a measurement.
{"material": "amorphous Sc₀.₆Y₀.₄O₁.₅ on monolayer MoS₂", "family": "amorphous insulators on monolayer channels", "design": {"channel": "MoS2", "host": "Sc", "guest": "Y", "share": 0.4, "nitrogen": 0}, "what": "one periodic stack of amorphous Sc₀.₆Y₀.₄O₁.₅ and monolayer MoS₂, with two interfaces", "formula": "Mo12Sc28Y18H8O73S24", "method": "A stack is periodic, with one perfect trigonal prismatic sheet of 12 formula units between the two faces of a film of the insulator. The film was melted and quenched alone by the learned potential PET-MAD, with every mass set to 25 u, and four hydrogens on each face, which extra anions balance (two H₂O in an oxide). Restraints kept it within 21 Å, the anions apart, and each hydrogen on an anion near its face. That potential, with D3's dispersion, laid the sheet on the film and set the stack's height. Then r²SCAN+rVV10 relaxed its atoms for up to about eight steps at Γ, and r²SCAN at one other k-point lined up the sheet and the film's middle by the potentials at their atoms. The insulator's edges are medians over 6 cells of the glass alone, which PET-MAD quenched and r²SCAN relaxed. They are from PBE0 with 1/ε∞ of exact exchange, in one snapshot of PET-MAD's zero-point and 300 K vibrations. The sheet is cut from the 2H crystal, as r²SCAN+rVV10 relaxes that. Its edges are the free sheet's in HSE06, each moved as spin–orbit coupling moves r²SCAN's. The code is our DFT code, but for the crystal, the spin–orbit shifts and the glass's ε∞, which are VASP's.", "check_against_measurements": {"summary": "This method failed its check, against 20 barriers for holes by photoemission on MoS₂ and WS₂ of one or more layers. A change of insulator was 1.31 eV off (root mean square), where 0.5 was allowed and predicting no change gives 1.28. The values were 1.0 eV off, and the worst, one each of TiO₂ and ZnO, 2.5 eV. Three changes of channel on silica were 0.95 eV off, against 0.57. Six conduction edges by internal photoemission were from 0.4 eV too low to 1.4 eV too high. These figures are from before hydrogen was tethered to the anions in the melt. The channel's gap, which the barrier for electrons subtracts, is unchecked, as are the density, the permittivity and the bonds.", "properties": {}}, "caveats": ["The barriers rest on the dipoles of the film's faces, which the potential and the assumed amount of hydrogen set, and the standard errors leave that out. The potential feels no long-range field, and nothing keeps a film unpolarised. So a stack's barriers are for the film's middle, between faces whose own can differ by 2 eV. An insulator that is grown on a sheet may meet it quite differently, and its screening of the sheet's gap isn't included.", "A stack has a gap if r²SCAN gives it over 0.3 eV at its one k-point. The others are averaged in, and the mean is unsound if they are the majority.", "By our own rule, a cell is partly crystallised if its cations' strongest Bragg peak is over half a perfect crystal's. Glassy ones have 0.15 to 0.4 of it, and some lie between.", "The hybrid's gaps of these glasses can miss those of real films by about 2 eV either way. Silica's is 9.9 eV against a measured 8.9 (Afanas'ev and Stesmans, 2000).", "The quick quench leaves defects in some films, such as molecules of water, or silicon with under four anions."], "this_stack": {"electron_barrier_ev": 3.127, "hole_barrier_ev": 0.597, "r2scan_gap_at_one_k_point_ev": 1.474}, "mean_of_all_stacks": {"electron_barrier_ev": 3.191, "hole_barrier_ev": 0.532, "percent_with_a_gap": 100.0}, "partly_crystallised": false, "strongest_bragg_peak_of_the_cations": 0.328, "closest_pair_across_without_hydrogen": {"atoms": "S–O", "angstrom": 2.95}, "hydrogens_on_no_anion": 0, "oxygens_with_two_or_more_hydrogens": 0, "quench_ps": 13.8, "structure_from_learned_potential": {"lattice_angstrom": [[11.0, 0.0, 0.0], [-5.5, 9.526, 0.0], [0.0, 0.0, 24.064]], "sites_fractional": [["Mo", 0.1644, 0.6812, 0.0552], ["S", 0.8312, 0.3486, 0.9899], ["S", 0.8327, 0.3498, 0.1172], ["Mo", 0.3325, 0.0161, 0.0555], ["S", 0.9978, 0.6814, 0.9905], ["S", 0.9983, 0.6818, 0.1202], ["Mo", 0.1639, 0.1819, 0.0533], ["S", 0.8308, 0.8467, 0.9898], ["S", 0.8315, 0.8488, 0.1197], ["Mo", 0.3312, 0.5147, 0.0544], ["S", 0.9973, 0.18, 0.9884], ["S", 0.9992, 0.1819, 0.1182], ["Mo", 0.5004, 0.8483, 0.0555], ["S", 0.1662, 0.5166, 0.9894], ["S", 0.1645, 0.5138, 0.1188], ["Mo", 0.4997, 0.3495, 0.0545], ["S", 0.1627, 0.0121, 0.991], ["S", 0.1643, 0.0172, 0.1185], ["Mo", 0.6654, 0.6818, 0.0553], ["S", 0.3329, 0.3493, 0.9889], ["S", 0.3309, 0.3477, 0.1184], ["Mo", 0.8318, 0.0147, 0.0542], ["S", 0.4995, 0.6813, 0.9903], ["S", 0.4972, 0.6801, 0.1197], ["Mo", 0.6646, 0.1801, 0.0548], ["S", 0.3349, 0.8499, 0.9924], ["S", 0.3324, 0.8484, 0.1201], ["Mo", 0.8325, 0.5174, 0.0547], ["S", 0.5005, 0.1827, 0.991], ["S", 0.4993, 0.1834, 0.1197], ["Mo", 0.9967, 0.8465, 0.0551], ["S", 0.6674, 0.518, 0.9907], ["S", 0.6652, 0.5153, 0.1197], ["Mo", 0.9997, 0.3477, 0.0533], ["S", 0.6645, 0.0137, 0.9901], ["S", 0.6664, 0.0155, 0.1198], ["O", 0.3221, 0.6126, 0.838], ["O", 0.4486, 0.5324, 0.7087], ["O", 0.6479, 0.3969, 0.6576], ["Sc", 0.1954, 0.0384, 0.6234], ["O", 0.5141, 0.9608, 0.5445], ["O", 0.205, 0.3483, 0.3898], ["O", 0.5772, 0.4482, 0.378], ["O", 0.895, 0.497, 0.8598], ["Y", 0.3062, 0.7084, 0.2771], ["Sc", 0.579, 0.6148, 0.5481], ["O", 0.9232, 0.7568, 0.8174], ["Y", 0.9412, 0.1839, 0.6643], ["O", 0.1676, 0.5712, 0.4595], ["O", 0.1899, 0.5853, 0.5763], ["O", 0.571, 0.4085, 0.874], ["Y", 0.9703, 0.4814, 0.2792], ["O", 0.3301, 0.159, 0.3378], ["Sc", 0.8479, 0.3743, 0.7823], ["O", 0.0121, 0.8495, 0.5732], ["O", 0.3205, 0.1512, 0.5569], ["Sc", 0.7446, 0.4167, 0.5021], ["O", 0.8863, 0.6199, 0.3048], ["Y", 0.8223, 0.8784, 0.7932], ["O", 0.3335, 0.0616, 0.7707], ["O", 0.3438, 0.7198, 0.6931], ["O", 0.5655, 0.425, 0.5223], ["Sc", 0.8279, 0.4043, 0.63], ["O", 0.9661, 0.5865, 0.6691], ["Sc", 0.2892, 0.8953, 0.7165], ["O", 0.6334, 0.2119, 0.7977], ["O", 0.0277, 0.0793, 0.6109], ["O", 0.8952, 0.3629, 0.4621], ["O", 0.5767, 0.1337, 0.3553], ["O", 0.553, 0.1951, 0.2465], ["O", 0.118, 0.6953, 0.2464], ["Sc", 0.0728, 0.8043, 0.3044], ["O", 0.4671, 0.6994, 0.5869], ["Sc", 0.4962, 0.3178, 0.5963], ["O", 0.4221, 0.5564, 0.4831], ["O", 0.9135, 0.5168, 0.5585], ["Sc", 0.5062, 0.9079, 0.3661], ["O", 0.8476, 0.1961, 0.8321], ["Sc", 0.6726, 0.1412, 0.2788], ["O", 0.6703, 0.6278, 0.6215], ["O", 0.168, 0.774, 0.8851], ["Sc", 0.1929, 0.7446, 0.4097], ["O", 0.7931, 0.5198, 0.7601], ["O", 0.6554, 0.2587, 0.5744], ["O", 0.9183, 0.2868, 0.5905], ["O", 0.7949, 0.2672, 0.7043], ["O", 0.0405, 0.7916, 0.4005], ["O", 0.1038, 0.888, 0.6887], ["O", 0.3045, 0.9151, 0.6273], ["Sc", 0.4728, 0.2343, 0.8271], ["Y", 0.3021, 0.5283, 0.6399], ["Y", 0.831, 0.8452, 0.6184], ["Sc", 0.0361, 0.4333, 0.5259], ["O", 0.156, 0.7557, 0.7736], ["Y", 0.4957, 0.8845, 0.6314], ["O", 0.1328, 0.3021, 0.5121], ["Y", 0.4552, 0.6995, 0.7663], ["O", 0.8747, 0.0724, 0.7429], ["Sc", 0.6922, 0.0709, 0.7658], ["Y", 0.0598, 0.2383, 0.7971], ["Y", 0.3939, 0.0412, 0.4995], ["Y", 0.43, 0.4938, 0.8684], ["O", 0.3311, 0.1916, 0.4483], ["O", 0.8224, 0.0927, 0.4955], ["O", 0.4189, 0.7004, 0.3509], ["Sc", 0.333, 0.3396, 0.5075], ["Sc", 0.0674, 0.419, 0.3982], ["Sc", 0.7484, 0.5667, 0.8348], ["O", 0.8594, 0.2645, 0.2365], ["O", 0.5206, 0.3623, 0.7574], ["O", 0.1813, 0.4807, 0.2576], ["Sc", 0.3823, 0.0549, 0.2852], ["O", 0.3801, 0.4174, 0.588], ["Sc", 0.4933, 0.2486, 0.391], ["Sc", 0.9979, 0.1089, 0.5278], ["O", 0.735, 0.0008, 0.6228], ["Y", 0.7932, 0.6313, 0.3816], ["O", 0.2918, 0.3242, 0.8138], ["Y", 0.153, 0.9368, 0.8321], ["O", 0.1523, 0.3122, 0.7042], ["O", 0.7027, 0.9958, 0.3958], ["O", 0.0266, 0.0386, 0.8279], ["O", 0.8829, 0.3042, 0.3505], ["O", 0.992, 0.9882, 0.4613], ["O", 0.1939, 0.968, 0.2441], ["Y", 0.5501, 0.2106, 0.7103], ["Y", 0.0966, 0.7177, 0.601], ["Sc", 0.9661, 0.7104, 0.7316], ["O", 0.6263, 0.8898, 0.7975], ["O", 0.6055, 0.2218, 0.4587], ["Sc", 0.7514, 0.193, 0.4137], ["Y", 0.1528, 0.1271, 0.3873], ["Sc", 0.3351, 0.3214, 0.7289], ["O", 0.8074, 0.7634, 0.7126], ["O", 0.746, 0.809, 0.5284], ["Sc", 0.9958, 0.8021, 0.4868], ["O", 0.2793, 0.8647, 0.3357], ["O", 0.3597, 0.201, 0.6667], ["Sc", 0.7683, 0.9005, 0.4508], ["Sc", 0.6479, 0.5539, 0.7021], ["Sc", 0.7185, 0.1166, 0.5574], ["O", 0.6134, 0.6424, 0.8173], ["O", 0.1865, 0.8191, 0.5026], ["O", 0.0024, 0.9542, 0.3269], ["O", 0.5198, 0.997, 0.7122], ["O", 0.3983, 0.8732, 0.4389], ["O", 0.1168, 0.5834, 0.3508], ["O", 0.334, 0.0936, 0.8825], ["Y", 0.3544, 0.7139, 0.5101], ["Sc", 0.1404, 0.6153, 0.8315], ["O", 0.5103, 0.9353, 0.2779], ["O", 0.834, 0.6096, 0.4687], ["Y", 0.4469, 0.5472, 0.393], ["O", 0.6731, 0.7286, 0.4058], ["O", 0.0491, 0.4385, 0.7873], ["H", 0.8527, 0.2627, 0.1966], ["H", 0.978, 0.9871, 0.294], ["H", 0.1774, 0.4095, 0.2334], ["H", 0.183, 0.9083, 0.213], ["H", 0.3333, 0.1113, 0.9214], ["H", 0.8048, 0.1857, 0.8678], ["H", 0.2419, 0.8098, 0.9124], ["H", 0.8779, 0.4492, 0.895]]}, "structure_after_r2scan": {"lattice_angstrom": [[11.0, 0.0, 0.0], [-5.5, 9.526, 0.0], [0.0, 0.0, 24.064]], "sites_fractional": [["Mo", 0.173, 0.751, 0.06], ["S", 0.8398, 0.4175, 0.9956], ["S", 0.8412, 0.4199, 0.1249], ["Mo", 0.3414, 0.0859, 0.0607], ["S", 0.0073, 0.752, 0.9949], ["S", 0.0068, 0.7515, 0.1251], ["Mo", 0.1746, 0.2518, 0.0584], ["S", 0.8407, 0.9181, 0.9946], ["S", 0.8402, 0.9183, 0.1248], ["Mo", 0.3401, 0.585, 0.0588], ["S", 0.0066, 0.2518, 0.9942], ["S", 0.0099, 0.2518, 0.1236], ["Mo", 0.507, 0.9174, 0.0601], ["S", 0.1726, 0.5848, 0.9945], ["S", 0.1749, 0.5852, 0.1247], ["Mo", 0.5085, 0.4183, 0.0587], ["S", 0.1735, 0.0835, 0.9953], ["S", 0.1739, 0.0868, 0.1247], ["Mo", 0.6739, 0.7518, 0.0596], ["S", 0.3422, 0.4192, 0.9929], ["S", 0.3412, 0.4183, 0.1233], ["Mo", 0.8406, 0.0848, 0.0594], ["S", 0.5077, 0.7523, 0.9944], ["S", 0.5059, 0.7496, 0.1246], ["Mo", 0.6731, 0.2511, 0.0606], ["S", 0.3409, 0.9182, 0.9963], ["S", 0.3405, 0.9177, 0.1254], ["Mo", 0.8411, 0.5862, 0.0597], ["S", 0.5081, 0.2505, 0.9953], ["S", 0.5076, 0.2537, 0.1253], ["Mo", 0.0069, 0.9179, 0.06], ["S", 0.6754, 0.5868, 0.9942], ["S", 0.6735, 0.5847, 0.1243], ["Mo", 0.008, 0.4187, 0.0598], ["S", 0.6731, 0.0848, 0.9951], ["S", 0.6729, 0.0834, 0.1248], ["O", 0.3239, 0.5961, 0.8379], ["O", 0.4479, 0.5131, 0.7076], ["O", 0.6484, 0.3781, 0.6569], ["Sc", 0.1944, 0.0181, 0.623], ["O", 0.5125, 0.9409, 0.5424], ["O", 0.2001, 0.3317, 0.3844], ["O", 0.5669, 0.4256, 0.3765], ["O", 0.897, 0.48, 0.8588], ["Y", 0.2949, 0.6849, 0.2774], ["Sc", 0.5781, 0.594, 0.5464], ["O", 0.9234, 0.7364, 0.816], ["Y", 0.9421, 0.1639, 0.6624], ["O", 0.165, 0.552, 0.4576], ["O", 0.1897, 0.5647, 0.5736], ["O", 0.5724, 0.3917, 0.8747], ["Y", 0.9604, 0.4617, 0.2778], ["O", 0.3224, 0.139, 0.3358], ["Sc", 0.8497, 0.3551, 0.7808], ["O", 0.0108, 0.831, 0.5717], ["O", 0.3189, 0.1312, 0.556], ["Sc", 0.7409, 0.3931, 0.5011], ["O", 0.875, 0.5966, 0.3041], ["Y", 0.8231, 0.859, 0.7904], ["O", 0.3385, 0.0434, 0.7715], ["O", 0.3444, 0.7023, 0.6918], ["O", 0.5623, 0.4029, 0.5215], ["Sc", 0.8278, 0.3846, 0.6286], ["O", 0.9671, 0.57, 0.6667], ["Sc", 0.2905, 0.8758, 0.7152], ["O", 0.6353, 0.1937, 0.7978], ["O", 0.027, 0.0587, 0.61], ["O", 0.8907, 0.3377, 0.4612], ["O", 0.5724, 0.1152, 0.3497], ["O", 0.5253, 0.1635, 0.2389], ["O", 0.1092, 0.6764, 0.2446], ["Sc", 0.0589, 0.7804, 0.306], ["O", 0.4667, 0.6807, 0.5852], ["Sc", 0.4953, 0.2968, 0.5958], ["O", 0.4182, 0.5346, 0.4823], ["O", 0.9124, 0.4956, 0.5565], ["Sc", 0.5003, 0.8899, 0.3634], ["O", 0.8488, 0.1765, 0.8302], ["Sc", 0.6506, 0.1163, 0.271], ["O", 0.6672, 0.6068, 0.6203], ["O", 0.1705, 0.7568, 0.8869], ["Sc", 0.1879, 0.7263, 0.4092], ["O", 0.795, 0.4997, 0.7581], ["O", 0.6546, 0.2396, 0.5727], ["O", 0.9168, 0.2674, 0.5895], ["O", 0.7968, 0.2488, 0.7036], ["O", 0.0296, 0.7662, 0.3982], ["O", 0.107, 0.8751, 0.6911], ["O", 0.2999, 0.8925, 0.6258], ["Sc", 0.4733, 0.213, 0.8272], ["Y", 0.3029, 0.5105, 0.638], ["Y", 0.8284, 0.8248, 0.6168], ["Sc", 0.0349, 0.4104, 0.5243], ["O", 0.1577, 0.7363, 0.7732], ["Y", 0.4951, 0.8661, 0.6294], ["O", 0.1301, 0.2785, 0.5097], ["Y", 0.4544, 0.6809, 0.7647], ["O", 0.8748, 0.0525, 0.741], ["Sc", 0.6931, 0.0518, 0.7638], ["Y", 0.06, 0.2183, 0.7949], ["Y", 0.3911, 0.0209, 0.4979], ["Y", 0.4313, 0.4746, 0.8648], ["O", 0.3262, 0.1714, 0.4466], ["O", 0.8224, 0.0692, 0.4955], ["O", 0.4158, 0.6815, 0.3486], ["Sc", 0.332, 0.3182, 0.5072], ["Sc", 0.0631, 0.4025, 0.3969], ["Sc", 0.7486, 0.5466, 0.8322], ["O", 0.8374, 0.2506, 0.232], ["O", 0.5209, 0.3441, 0.7584], ["O", 0.167, 0.4604, 0.2471], ["Sc", 0.361, 0.0283, 0.2823], ["O", 0.3791, 0.397, 0.5875], ["Sc", 0.4862, 0.2262, 0.3885], ["Sc", 0.9978, 0.0844, 0.5264], ["O", 0.7341, 0.9814, 0.6212], ["Y", 0.7817, 0.605, 0.3816], ["O", 0.2916, 0.3039, 0.813], ["Y", 0.1533, 0.9171, 0.83], ["O", 0.1516, 0.2908, 0.7039], ["O", 0.6947, 0.9761, 0.3952], ["O", 0.0278, 0.0189, 0.826], ["O", 0.8824, 0.294, 0.3495], ["O", 0.9879, 0.9658, 0.4585], ["O", 0.1676, 0.942, 0.2426], ["Y", 0.5521, 0.1941, 0.7105], ["Y", 0.0947, 0.696, 0.597], ["Sc", 0.9679, 0.6921, 0.7299], ["O", 0.6267, 0.87, 0.7954], ["O", 0.6003, 0.2008, 0.4554], ["Sc", 0.7465, 0.1753, 0.4098], ["Y", 0.1485, 0.1107, 0.3863], ["Sc", 0.3354, 0.3023, 0.7275], ["O", 0.8088, 0.744, 0.7106], ["O", 0.7464, 0.7877, 0.5269], ["Sc", 0.9882, 0.7798, 0.4853], ["O", 0.2713, 0.8455, 0.3344], ["O", 0.361, 0.1806, 0.6666], ["Sc", 0.7647, 0.882, 0.4496], ["Sc", 0.6482, 0.5357, 0.7008], ["Sc", 0.7184, 0.097, 0.5558], ["O", 0.6139, 0.6217, 0.8138], ["O", 0.1809, 0.7984, 0.4994], ["O", 0.0059, 0.9447, 0.3229], ["O", 0.5208, 0.9796, 0.7106], ["O", 0.3946, 0.8538, 0.4365], ["O", 0.1134, 0.5672, 0.3482], ["O", 0.332, 0.0728, 0.8842], ["Y", 0.3545, 0.6946, 0.5082], ["Sc", 0.1409, 0.5969, 0.8316], ["O", 0.4948, 0.9114, 0.2736], ["O", 0.8267, 0.5857, 0.4678], ["Y", 0.44, 0.5272, 0.3919], ["O", 0.6674, 0.7071, 0.4058], ["O", 0.0516, 0.4211, 0.7872], ["H", 0.8831, 0.236, 0.2007], ["H", 0.0162, 0.9814, 0.2854], ["H", 0.1786, 0.3828, 0.2582], ["H", 0.1672, 0.8757, 0.2161], ["H", 0.3226, 0.1014, 0.9208], ["H", 0.7993, 0.1679, 0.8642], ["H", 0.2568, 0.8052, 0.9076], ["H", 0.8774, 0.4339, 0.8944]]}, "definitions": "The barrier for holes is the channel's valence edge less the insulator's, and that for electrons is the insulator's conduction edge less the channel's. By our own rule, the glass's valence edge passes over one filled level for every 20 anions, which in oxides usually puts it 0.2 to 0.7 eV under the highest, and with nitrogen can put it further. Its conduction edge passes over up to as many empty levels that are spread over fewer than ten atoms.", "run_times": ["r²SCAN and HSE06 on the channel in our DFT code, 2 runs (3 to 12 atoms): 8 to 30 s each on 16 vCPUs (AMD EPYC, Intel Xeon).", "melt, quench and vibrations of the glass with PET-MAD, 6 runs (100 atoms): 2,386 to 2,491 s each on 4 vCPUs (AMD EPYC).", "r²SCAN relaxation of the glass in our DFT code, 6 runs (100 atoms): 140 to 402 s each on 16 vCPUs (AMD EPYC, Intel Xeon).", "levels of the glass in our DFT code, once with HSE06 and twice with dielectric-dependent PBE0, 6 runs (100 atoms): 221 to 456 s each on 16 vCPUs (AMD EPYC, Intel Xeon).", "melt and quench of the film with PET-MAD, 16 runs (127 atoms): 1,159 to 7,554 s each on 4 vCPUs (AMD EPYC, Intel Xeon).", "relaxation of the sheet on the film with PET-MAD and D3, 16 runs (163 atoms): 347 to 991 s each on 4 vCPUs (AMD EPYC, Intel Xeon).", "r²SCAN+rVV10 relaxation of the stack in our DFT code, 16 runs (163 atoms): 68 to 150 s each on 16 vCPUs (AMD EPYC, Intel Xeon)."]}